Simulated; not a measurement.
{"formula": "ZrPdCu4", "space_group": "F-43m", "property": "relaxed structure and formation energy", "method": {"name": "r²SCAN", "program": "dft", "known_error": "On alloys and other crystals with few anions or none in our tests, it missed measured formation enthalpies by 0.05 eV per atom and volumes by 1.5% on average. Its competing phases and elements may have used one too. Put on one zero, their energies agreed within 0.13 meV per atom in nine of ten, but about one magnetic run in fifty ended in another state."}, "notes": ["A learned potential took the relaxation's first steps, and DFT finished it. No distortion of lower symmetry was looked for, except any that an order of spins or orbitals brings, so the crystal may be unstable against one.", "The hull is built from a list of measured and predicted phases of these elements, in the same method. Most of those were relaxed by a learned potential and then loosely by DFT, which in a few left the potential's cell as it was.", "In our tests the cohesive energies of 22 transition metals missed by 0.4 eV per atom on average, and a compound carries its elements' errors in proportion.", "The states at the Fermi level are averaged over about 0.1 eV.", "Our list of phases has no other structure of this formula, so none was compared."], "structure": {"cell": {"a": 6.862}, "sites": [["Zr", "4a", 0, 0, 0], ["Pd", "4c", 0.25, 0.25, 0.25], ["Cu", "16e", 0.6243, 0.6243, 0.6243]], "relaxed_in": "r²SCAN", "before_relaxation": {"source": "a calculated one from the Open Quantum Materials Database", "space_group": "F-43m", "cell": {"a": 6.915}, "sites": [["Zr", "4a", 0, 0, 0], ["Pd", "4c", 0.25, 0.25, 0.25], ["Cu", "16e", 0.6244, 0.6244, 0.6244]]}}, "values": {"formation_energy_eV_per_atom": -0.342, "energy_above_hull_meV_per_atom": 0, "cohesive_energy_eV_per_atom": 4.57, "band_gap_eV": 0.0, "states_at_fermi_level_per_eV_per_atom": 0.3, "unenhanced_sommerfeld_coefficient_mJ_per_K2_per_mol_of_atoms": 0.72, "density_g_per_cm3": 9.29, "volume_Å3_per_atom": 13.46, "magnetic_order": "none", "dimensions_of_bonding": 3, "is_polar": false, "nearest_neighbours_Å": {"Cu–Cu": 2.41, "Pd–Cu": 2.84, "Zr–Cu": 2.85}, "neighbours": {"Zr": "12 Cu at 2.85 Å and 4 Pd at 2.97 Å", "Pd": "12 Cu at 2.84 Å and 4 Zr at 2.97 Å", "Cu": "6 Cu (3 at 2.41 and 3 at 2.44 Å), 3 Pd at 2.84 Å and 3 Zr at 2.85 Å [icosahedron]"}, "lowest_mixture_of_other_formulas": [{"formula": "Zr14Cu51", "space_group": "P-6", "share_of_atoms": 0.516, "formation_energy_eV_per_atom": -0.176, "structure_is_from": "the Materials Project"}, {"formula": "Cu", "share_of_atoms": 0.262}, {"formula": "ZrPd3", "space_group": "P6_3/mmc", "share_of_atoms": 0.222, "formation_energy_eV_per_atom": -0.847, "structure_is_from": "the Materials Project"}], "energy_above_that_mixture_meV_per_atom": -63}, "notes_on_the_results": {"notes": ["The formation energy is relative to ω-Zr (lower in r²SCAN than its usual form), fcc Pd (ferromagnetic in r²SCAN, unlike the real metal; the moments lower it by about 10 meV per atom) and fcc Cu.", "The relaxed crystal is itself among the listed phases, one from OQMD.", "No lower state came from starting with parallel or opposed spins."]}, "run_times": {"relaxation_and_ground_state": ["The learned potential PET-MAD, first guess at the structure, which DFT may not use (6 atoms): 13 s on 4 vCPUs (AMD EPYC).", "r²SCAN single point, 9 runs: from 6 s (6 atoms, 8×8×8 k-mesh, light settings) to 30 s (12 atoms, 256 k-points, spin-polarised, light settings) on 4 vCPUs (AMD EPYC), summing to 1.9 min.", "r²SCAN relaxation (6 atoms, 8×8×8 k-mesh, 4 steps): 11 s on 4 vCPUs (AMD EPYC).", "r²SCAN single point with band energies (6 atoms, 8×8×8 k-mesh, bands at 108 k-points): 12 s on 4 vCPUs (AMD EPYC).", "Together these used 10 vCPU-minutes."]}}